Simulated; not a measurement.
{"property": "XPS core-level shifts at a defect", "host": "hafnon, HfSiO₄", "formula": "HfSiO4", "space_group": "I4_1/amd", "defect": "Al on a site of Si next to a vacancy of O", "symbol": "Al_Si–v_O(+1)", "charge": 1, "series": ["Core-level shifts of Al in hafnon, HfSiO₄", "Core-level shifts of the host's atoms around a guest on a site of Si next to a vacancy of O in hafnon, HfSiO₄"], "method": "Every value is calculated by DFT, and not measured, in the plane-wave PAW program VASP 6.6.1. The cell has 180 sites, on a lattice from r²SCAN in our DFT code, with one mean-value k-point, a cutoff of 410 eV and the PAW files Al_GW, Hf_sv_GW, O and Si_GW. The start is the lowest state of this charge in an earlier search of many sites, shapes and spins, in r²SCAN and HSE06. Its relaxation is in the meta-GGA r²SCAN, as a closed shell. That state's bonds, charges and core levels are used to choose at most three atoms, within 5.5 Å of the defect. On that structure, r²SCAN, the screened hybrid HSE06 and the GGA PBEsol give each one's binding energy as the difference of two total energies (ΔSCF), without and with a whole core hole. Its electron leaves the cell, the valence electrons relax, and the atoms and the other core electrons are held. The hole has no spin, and there is no spin–orbit coupling. Such an energy holds a constant of the PAW file, so only its shift is given, from a reference in the same supercell. Our own code aligns each cell with the perfect one by its far atoms' core levels, and takes out the potential of a charged defect's images, as Kumagai and Oba's point charges (Phys. Rev. B 89, 195205) in the crystal's calculated static permittivity. Bader charges are from critic2, with the smooth valence density summed in the whole density's basins, so they can differ from all-electron ones. The warm-ups start from neutral atoms' density, which in a charged cell draws a harmless warning from VASP's mixer (BRMIX).", "definitions": "A positive shift is to a higher binding energy. It's that between two peaks of one sample, with one Fermi level, in the limit of few defects. A defect that moves the Fermi level also moves all the peaks together, which isn't counted. A charged defect's own potential is counted, with no screening by free carriers or by a nearby defect of the other sign. The initial-state part is from the Kohn–Sham core level in the ground state, and the screening part is the rest, which is negative where the electrons screen the hole better than at the reference. The final state is the one that an SCF with a closed shell reached, and there are no satellites, widths or intensities. Few atoms lie beside a dilute defect, so a shift doesn't show that its peak could be seen. A small v is a vacancy.", "lab_check": "This method missed its lab check, whose mark was a mean miss of 25%. On 36 shifts of a host's atom with one or two known bonds changed, r²SCAN's mean miss was 0.63 eV, or 56% of the measured shifts' mean size (59% in HSE06 and 52% in PBEsol). Of the 34 that were measured at 0.3 eV or more, it gave 33 the right sign and 1 almost no shift, but it gave the smaller shift of Si–H in silicon the wrong sign. All are lines of O, C, Si, Ge or As, so no metal's line was checked, and none was measured at a lone defect in a bulk crystal. They are of the same bond at a surface, at an interface or in a film, where its strain, screening and charge differ. Our shift was too large in 13 of the 14 where our defect was charged (mostly O–H), and too small in 15 of the 22 where it was neutral. On 6 shifts between two forms of a guest, mostly in heavily doped or implanted samples, r²SCAN's mean miss was 2.55 eV (89%), with every sign right. Most of that miss is from two shifts in SiO₂ between forms of opposite charge, which it made about 2.5 times too large.", "known_error": "In our tests in r²SCAN, a cell about twice as large moved 35 shifts at 16 charged defects by a mean 0.02 eV (1.5% of their mean size) and at most 0.08, and 12 shifts at 6 neutral ones by a mean 0.04 eV (6%) and at most 0.15, at a deep defect in silicon. A cutoff of 600 eV with harder PAW files for the light elements moved 20 shifts by a mean 0.01 eV (0.7%). Like atoms' core levels in the perfect cells differ by up to 0.04 eV, and mostly by under 0.01, so a shift of under 0.1 eV means little. Searching 61 defects again, with three times the random moves, found a lower state at 7 of their 183 stable charges (4%).", "notes": ["In our tests on a few gas molecules, the frozen core of this PAW file for Al put two Al 2p shifts a mean 0.15 eV (12%) off all-electron ΔSCF's in PySCF.", "In our tests on a few gas molecules, this PAW file for Hf, with its frozen core, made Hf 4f shifts from the HfO₂ molecule's line about 0.3 eV (19%) larger than all-electron ΔSCF's in PySCF."], "lines": [{"line": "Al 2p", "atom": "Al1", "which": "the defect's own Al", "neighbours_in_r²SCAN": "4 O at 1.71 to 1.99 Å", "Bader_charge_in_r²SCAN_e": 2.46, "against": "the line of Al_Si(-1) in the same crystal", "shift_eV": {"r²SCAN": 1.46, "HSE06": 1.48, "PBEsol": 1.36}, "agreement_between_methods": "The three methods agree on the sign. They span 0.12 eV, or 8% of their mean size.", "parts_in_r²SCAN_eV": {"initial_state": 1.49, "screening": -0.03}, "alignment_and_images_included_in_r²SCAN_eV": 0.48, "reference_sites_in_r²SCAN": [{"neighbours": "4 O at 1.72 Å", "Bader_charge_e": 2.46}]}, {"line": "O 1s", "atom": "O3", "which": "the O whose bonds the defect changes most, or one of several such, which is on or near a site of its own, 1.7 Å from the nearest part of the defect", "neighbours_in_r²SCAN": "1 Al at 1.71 Å and 2 Hf at 2.03 to 2.27 Å", "Bader_charge_in_r²SCAN_e": -1.42, "against": "the line of O in the perfect crystal", "shift_eV": {"r²SCAN": -0.89, "HSE06": -0.9, "PBEsol": -0.84}, "agreement_between_methods": "The three methods agree on the sign. They span 0.06 eV, or 7% of their mean size.", "parts_in_r²SCAN_eV": {"initial_state": -0.71, "screening": -0.18}, "alignment_and_images_included_in_r²SCAN_eV": 0.2, "reference_sites_in_r²SCAN": [{"neighbours": "1 Si at 1.62 Å and 2 Hf at 2.12 to 2.26 Å", "Bader_charge_e": -1.48}]}, {"line": "Hf 4f", "atom": "Hf6", "which": "the Hf whose bonds the defect changes most, or one of several such, which is on or near a site of its own, 2.3 Å from the nearest part of the defect", "neighbours_in_r²SCAN": "7 O at 2.00 to 2.26 Å", "Bader_charge_in_r²SCAN_e": 2.7, "against": "the line of Hf in the perfect crystal", "shift_eV": {"r²SCAN": 0.59, "HSE06": 0.61, "PBEsol": 0.58}, "agreement_between_methods": "The three methods agree on the sign. They span 0.03 eV, or 5% of their mean size.", "parts_in_r²SCAN_eV": {"initial_state": 0.59, "screening": 0.0}, "alignment_and_images_included_in_r²SCAN_eV": 0.19, "reference_sites_in_r²SCAN": [{"neighbours": "8 O at 2.12 to 2.26 Å", "Bader_charge_e": 2.74}]}], "structure_in_r²SCAN": {"shape": "One Al lies 0.90 Å from a 4-fold site of Si, with 4 O at 1.71 to 1.99 Å. A 3-fold site of O is empty, 2.51 Å from the Al.", "largest_force_eV_per_Å": 0.02, "triplet_above_the_closed_shell_at_this_structure_and_k_point_eV": 4.84, "nearest_and_most_shifted_atoms": {"columns": "atom, x, y and z (Å from the defect's middle), Bader charge (e), and initial-state shift (eV; Al 2p, Hf 4f, O 1s and Si 2p) from its own site in the perfect crystal, or for one of the defect's own atoms from its reference", "rows": ["Al1 -0.003 -1.001 -0.760 +2.46 +1.49", "O2 0.002 -1.443 0.888 -1.46 +0.04", "O3 1.272 -0.082 -1.438 -1.42 -0.71", "O4 -1.275 -0.084 -1.446 -1.42 -0.71", "O5 0.003 -2.092 -2.426 -1.59 +0.61", "Hf6 0.005 3.262 1.160 +2.70 +0.59", "O7 0.003 1.829 2.909 -1.50 +0.59", "Hf8 0.003 -0.358 2.751 +2.73 +0.34", "Hf9 -0.004 -0.095 -3.315 +2.71 +0.07", "Si10 0.004 -3.568 -1.747 +3.18 +0.42", "O11 2.024 -0.155 2.232 -1.48 +0.30", "O12 -2.022 -0.161 2.231 -1.48 +0.31", "O13 -1.189 3.035 -0.689 -1.48 +0.49", "O14 1.200 3.044 -0.688 -1.48 +0.49", "O15 -1.208 -3.557 -0.666 -1.49 +0.38", "O16 1.216 -3.562 -0.666 -1.49 +0.38", "Si17 0.002 3.005 4.088 +3.18 +0.54", "O18 0.008 5.222 0.771 -1.45 +0.73", "O19 0.010 -4.645 -2.938 -1.50 +0.62"]}, "references": {"Al_Si(-1)": "One Al lies on a 4-fold site of Si, with 4 O at 1.72 Å."}, "primitive_cell_Å": ["3.2906 3.2906 2.9854", "-3.2906 -3.2906 2.9854", "3.2906 -3.2906 -2.9854"], "supercell_matrix": [[3, 1, 1], [-1, 0, 2], [-2, -3, -2]], "nearest_image_Å": 13.7}, "run_times": ["r²SCAN relaxation in VASP, with core levels and a triplet's single point, 2 runs (179 to 180 atoms): 1,687 to 1,743 s each on 16 vCPUs (AMD EPYC, Intel Xeon).", "r²SCAN relaxation of the perfect cell in VASP, with core levels (180 atoms): 632 s on 16 vCPUs (AMD EPYC).", "r²SCAN single point in VASP, and its Bader charges in critic2, 3 runs (179 to 180 atoms): 389 to 680 s each on 16 vCPUs (AMD EPYC, Intel Xeon).", "r²SCAN single points without a core hole and with each, in VASP, from a semilocal warm-up, 4 runs (179 to 180 atoms): 908 to 2,165 s each on 16 vCPUs (AMD EPYC, Intel Xeon).", "HSE06 single point without a core hole, in VASP, from a semilocal warm-up, 3 runs (179 to 180 atoms): 1,890 to 3,464 s each on 16 vCPUs (AMD EPYC).", "HSE06 single point with a core hole, in VASP, from a semilocal warm-up, 6 runs (179 to 180 atoms): 1,685 to 2,479 s each on 16 vCPUs (AMD EPYC, Intel Xeon).", "PBEsol single points without a core hole and with each, in VASP, from a semilocal warm-up, 4 runs (179 to 180 atoms): 298 to 791 s each on 16 vCPUs (AMD EPYC).", "PBEsol single point without a core hole, in VASP, from a semilocal warm-up (180 atoms): 259 s on 16 vCPUs (AMD EPYC)."]}